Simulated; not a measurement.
{"formula": "NiRh4CuIn2", "space_group": "P4/mmm", "property": "magnetocrystalline anisotropy and orbital moments", "method": {"name": "r²SCAN with spin–orbit coupling, in the projected form, by second variation, summed by tetrahedra, without the spins' canting", "program": "dft", "known_error": "On 20 ferromagnetic metals in our tests, given their measured structures and orders, it had the measured easy direction for 16 and the anisotropy constant within a factor of two for 10, but another order can reverse its sign. r²SCAN has no unique form for spins that can tilt. On 60 random magnets with small cells, in the DFT code but with smearing, older PAW data and coarser k-meshes, the spin–orbit part in its multicollinear form, which we trust less, differed from the projected form's by a median of 21%, and had the other sign for 6."}, "notes": ["The anisotropy is for 0 K, and includes the dipolar energy. We haven't tested the orbital moments against measurements.", "The remaining notes are on the crystal's structure and ground state.", "r²SCAN can give a metal moments that are too large, or that the real one lacks, and can choose the wrong order."], "values": {"anisotropy_constant_MJ_per_m3": -0.35, "anisotropy_energy_meV_per_magnetic_atom": -0.26, "easy_plane_at_right_angles_to": "c", "direction_is_clear_of_the_k_point_error": true, "field_that_turns_it_out_of_the_plane_T": 3.5, "spin_magnetisation_T": 0.26, "orbital_moments_μB": {"spins along c": {"Ni": 0.09, "Rh": 0.025}, "spins along [110]": {"Ni": 0.094, "Rh": 0.028}}}, "structure": {"cell": {"a": 4.346, "c": 6.181}, "sites": [["Ni", "1a", 0, 0, 0], ["Rh", "4i", 0, 0.5, 0.247], ["Cu", "1d", 0.5, 0.5, 0.5], ["In", "1b", 0, 0, 0.5], ["In", "1c", 0.5, 0.5, 0]], "relaxed_in": "r²SCAN", "starting_structure": "a calculated one from the Open Quantum Materials Database"}, "ground_state": {"method": "r²SCAN", "program": "dft", "energy_above_hull_meV_per_atom": 58, "magnetic_order": "ferromagnetic"}, "notes_on_the_results": {"notes": ["Spin–orbit coupling is added to the collinear state by second variation. In r²SCAN the spin moments within atomic spheres are Ni 1.18, Rh 0.40 μB. The magnetic atoms are taken to be those of Ni.", "The spins lie in the plane at right angles to c. Along c they cost 0.256 meV per magnetic atom more, so K = −0.351 MJ/m³, to within about 0.053 from the k-points and how they are summed.", "In meV per magnetic atom, the energy along [110] less that along c is made of −0.240 from spin–orbit coupling in second variation with smearing, −0.014 from removing the smearing and −0.001 from the dipolar fields between the atoms (without a sample's shape). Half the change in each element's spin–orbit energy is Ni +0.094, Rh −0.310, Cu −0.010, In +0.024. That splits what two elements cause together equally between them, and would add up to the first part if second order were exact.", "Orbital moments are means over a site's atoms, projected on orthogonalised (Löwdin) atomic orbitals, in second variation, and positive where parallel to the atom's spin.", "As a magnet it has no easy axis, and so no magnetic hardness.", "The dipolar part is summed over the spin density of the run without spin–orbit coupling. It leaves out each atom's field on itself, taking an atom to be all the points that lie nearest to it.", "In its projected form, r²SCAN sees the spin density only along the direction that is being tested, so a tilt of the spins away from that direction has no exchange field. Symmetry lets the spins cant when they lie along some of these directions. The projected form leaves out the energy of that canting, which can exceed the whole anisotropy, and reverse its sign.", "The finest k-mesh has 3,456 points. The directions' energies are summed on it by tetrahedra, which have no smearing but converge more slowly with the k-mesh. The density, the spin and orbital moments and the elements' shares have a Gaussian smearing of 0.1 eV. The PAW data and the cutoff, of 528 eV, are the defaults of the DFT code."]}, "run_times": {"this_property": ["r²SCAN single point (8 atoms, 432 k-points, spin-polarised): 24 s on 4 vCPUs (Intel Xeon).", "NumPy and SciPy, dipolar sum over the spin density: 4 s on 4 vCPUs (Intel Xeon).", "r²SCAN single point with force-theorem magnetic anisotropy, continued from the converged state (8 atoms, 432 k-points, 3,456-point k-mesh for the non-self-consistent bands, spin-polarised): 2.4 min on 4 vCPUs (Intel Xeon).", "Together these used 12 vCPU-minutes."]}}